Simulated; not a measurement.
{"fragment": "SiH3SiH2", "formula": "Si2H5", "covered_by": "CH3O*, 12 in the cell, or 7.9 a nm²", "face": "TaSi₂(10-12)", "about": "Part of a network of reactions for the thermal atomic layer deposition of TaSi2 on itself. The slab was cut from the crystal at rev-vdW-DF2's lattice (a = 4.800, c = 6.586 Å), and is 7.6 Å thick, with its lowest 52% of atoms held and Si outermost. In rev-vdW-DF2 it had the lowest surface energy of 24 endings of 6 low-index faces that aren't polar, each in its smallest cell, at chemical potentials midway between those of the film's equilibria with its two neighbouring solids. In rev-vdW-DF2's tests of this slab with Cl, CO and an adatom, a finer k-mesh than the energies' moved an energy of adsorption by up to 0.009 eV (0.6%), a wider cell (where the site was the same) by 0.01 eV (0.7%), and more held layers by 0.06 eV (3.8%), where the percentages are of those energies' mean size.", "method": "Plane-wave PAW DFT in our DFT code. rev-vdW-DF2 made the structures and vibrations, from starts that learned potentials proposed, and r²SCAN+rVV10, optB88-vdW and RPBE are single points on those structures. optB88-vdW is close kin to rev-vdW-DF2, so their agreement shows little. RPBE has no dispersion, so it binds large fragments too weakly, to the slab and to each other. A star marks what is adsorbed. Energies are electronic, with no zero-point energy unless they say so. PET-MAD ran with D3 dispersion. The slab is Ta27Si60, with its lowest 45 atoms held, in a cell of 1.53 nm² by 27.5 Å, with a dipole correction. Its k-mesh is 2×2 shifted for structures and 3×3 shifted for energies, which are extrapolated from a Gaussian smearing of 0.2 eV. Each energy had a search for lower electronic states. rev-vdW-DF2's also tested for a magnet, and the other methods have spin only where it found one. In a bond or a structure the slab's atoms are marked (s) and the layer's (l), and z is from the slab's highest atom under the layer alone. Atoms count as bonded within 1.22 times the sum of their covalent radii plus 0.1 Å, and hollows of different stacking aren't told apart. Wavenumbers are with the slab held still, so by the reduced mass the stretch of a bond to one of its atoms is too low, by up to about half where that atom is much the lighter. The layer is held still too, so the stretch of a heavy atom's bond to one of its light atoms can be several times too low. The layer's copies are spectators, and whatever the equation names is added to them. Every structure has that same count, which stay whole on the slab but are arranged anew, and its energy is taken against the layer alone, as its own search arranged it, which needn't be the lowest way. What is added can squeeze the spectators into the rest of a small cell, which can cost more than on a wide face at this coverage. Only a metal atom that is added, bare or in a complex, may bond to spectators, and not if one of its ligands is their like. Any other bond to one counts as another species, and so as another step. Whether such a layer would form, or last at a process's temperature, isn't tested here.", "the_layer_alone_in_rev-vdW-DF2": {"copies_by_their_bonds": {"O to 1 Si and 1 Ta": 7, "O to 1 Si": 5}, "it_rebuilds_the_face": "It moves atoms of the slab by up to about 1.5 Å."}, "known_errors": ["Against 9 binding energies of H, O and small molecules on Ru, Rh and Ir, derived from measurements, the mean absolute error was 0.33 eV (29% of the mean size) in rev-vdW-DF2, 0.49 (43%) in r²SCAN+rVV10, 0.33 (29%) in optB88-vdW and 0.29 (25%) in RPBE. In rev-vdW-DF2, all of them were too strong. RPBE's error is mostly that of NH₃ and two alkanes, which it binds too weakly or not at all. In rev-vdW-DF2, 7 differences between them of over 0.2 eV (0.61 on average) were 25% off, and 100% had the right sign. So rev-vdW-DF2 missed our pass mark (0.2 eV and 25%, with differences under 50% off and 85% right in sign). Trends between faces are barely tested. No measured case had a halogen, a precursor or a large ligand, or was on Mo or a compound.", "That check is of clean faces. Among spectators only two values were checked, water's binding among O on Ru and CO's barrier to burning among O on Rh (with 0.44 of a layer, against the measured 0.5), and the mean absolute error was 0.18 eV (20% of the mean size) in rev-vdW-DF2, 0.33 (37%) in r²SCAN+rVV10, 0.18 (21%) in optB88-vdW and 0.27 (30%) in RPBE. These are too few for a pass.", "A lower arrangement may exist. A fragment that is no step's reactant has seldom had such a start.", "Of 161 random states and tops on covered faces, a search twice as long from another seed found one lower by over 0.1 eV for 29 (18%), by 1.12 eV at most, and only a higher one for 25. It found one for 1 of the 2 that had none.", "In 14 random cases with no spin in the narrower cells, VASP's r²SCAN+rVV10 gave the saddles' heights over their two ends within 0.008 eV of this program's on average (1.0% of their mean size), and 0.04 eV at worst."], "search": "The learned potential PET-MAD relaxed 118 starts, and then 96 changes to the lowest. One more had DFT's state on the clean face, held while the spectators settled. Some were set aside, as it broke up (26 starts); it bonded to a spectator (4 starts); one of the slab's atoms left its site (4 starts); a spectator rose out of contact with the slab (4 starts); two spectators came within bonding distance (1 start). Another learned potential relaxed the lowest again. DFT relaxed 6 of the proposed structures.", "reaction": "2 SiH4(g) → SiH3SiH2* + 1.5 H2(g)", "its_energy_eV": {"covered": {"r²SCAN+rVV10": -1.31, "optB88-vdW": -0.72, "RPBE": 0.47, "signs": "differ, but only by RPBE's"}, "clean": {"rev-vdW-DF2": -1.4, "r²SCAN+rVV10": -1.56, "optB88-vdW": -1.0, "RPBE": -0.46}}, "rise_from_the_clean_face_eV": {"rev-vdW-DF2": 0.5, "r²SCAN+rVV10": 0.25, "optB88-vdW": 0.28, "RPBE": 0.93, "range": "0.68 eV, 139% of their mean size (0.25 eV without RPBE)", "signs": "agree"}, "in_rev-vdW-DF2": {"bonded": "Si to 2 Si and 2 Ta; H to 1 Si and 1 Ta; H to 1 Ta", "bonded_on_the_clean_face": "Si to 2 Si and 1 Ta; H to 1 Ta (×3); Si to 2 Si and 2 Ta", "bonds_to_the_slab_Å": {"Si1–Si(s)": [2.37, 2.69], "Si1–Ta(s)": [2.66, 2.73], "H2–Ta(s)": [1.83], "H2–Si(s)": [1.88], "H3–Ta(s)": [1.9]}, "own_bonds_Å": {"Si1–H2": 1.89, "Si1–H3": 1.75, "Si1–Si4": 2.36, "Si4–H5": 1.49, "Si4–H6": 1.49, "Si4–H7": 1.51}, "bader_charge_e": -0.64, "bader_charges_e": {"Si1": 0.32, "H2": -0.45, "H3": -0.53, "Si4": 1.97, "H5": -0.65, "H6": -0.64, "H7": -0.67}, "work_function_eV": {"the_layer_alone": 3.07, "with_it": 3.13}, "wavenumbers_cm-1": "106 136 172 220 292 303 446 507 536 584 596 788 844 921 942 975 1411 1673 2066 2140 2151", "to_the_nearest_spectators_Å": ["H7–H(l) 2.23", "H7–H(l) 2.33", "H5–H(l) 2.55"], "structure_Å": "Si1 0.00 0.00 -0.35; H2 -1.72 -0.74 -0.58; H3 0.67 -1.61 -0.23; Si4 -0.31 -0.16 1.99; H5 -1.07 0.98 2.58; H6 -0.83 -1.44 2.54; H7 1.08 -0.03 2.55; Ta(s) -1.77 -0.45 -2.38; Ta(s) 1.15 -1.68 -2.06; Si(s) -1.15 2.09 -1.59; Si(s) 1.98 0.96 -1.22; Si(s) -3.44 -0.02 -0.40; H(l) 2.62 1.37 1.76; H(l) 2.88 -1.04 1.45; H(l) -3.46 1.67 2.00"}, "doubts": ["Some of these results are doubtful; see the notes after them."], "notes_on_the_results": {"doubts": ["SiH3SiH2*, with the layer, moves an atom of the slab by about 1.07 Å, so it doesn't simply lie on the face as that was cut.", "In rev-vdW-DF2 2 of 6 starts of SiH3SiH2* didn't stay as they were. The lowest of those became SiH2SiH* + 2 H*, 0.02 eV below the given state, which may be short-lived."]}, "run_times": ["a search for a fragment's layers with the learned potential PET-MAD (197 atoms): 11,168 s on 16 vCPUs (AMD EPYC).", "anneals by molecular dynamics, and relaxations with a learned potential, and not DFT (147 atoms): 72 s on one shared H100.", "relaxations with a learned potential, and not DFT, 2 runs (147 to 154 atoms): 3 to 4 s each on one shared H100.", "rev-vdW-DF2 relaxation of a slab in our DFT code, 11 runs (147 to 154 atoms): 281 to 1,130 s each on 16 vCPUs (AMD EPYC, Intel Xeon).", "rev-vdW-DF2 single point on a slab in our DFT code, with a search for lower electronic states, 4 runs (147 to 154 atoms): 39 to 538 s each on 16 vCPUs (AMD EPYC).", "a search for a fragment's poses with the learned potential PET-MAD (94 atoms): 172 s on 16 vCPUs (AMD EPYC).", "a search for a fragment's poses among spectators with the learned potential PET-MAD (154 atoms): 1,930 s on 16 vCPUs (AMD EPYC).", "a search for spectators' places around a held fragment with the learned potential PET-MAD (154 atoms): 682 s on 16 vCPUs (Intel Xeon).", "r²SCAN+rVV10 single point on a slab in our DFT code, with a search for lower electronic states, 2 runs (147 to 154 atoms): 220 to 241 s each on 16 vCPUs (AMD EPYC).", "optB88-vdW single point on a slab in our DFT code, with a search for lower electronic states, 2 runs (147 to 154 atoms): 89 to 170 s each on 16 vCPUs (AMD EPYC, Intel Xeon).", "RPBE single point on a slab in our DFT code, with a search for lower electronic states, 2 runs (147 to 154 atoms): 68 to 147 s each on 16 vCPUs (AMD EPYC, Intel Xeon).", "rev-vdW-DF2 force constants of an adsorbate by finite differences in our DFT code, 2 runs (154 atoms): 380 to 586 s each on 16 vCPUs (AMD EPYC)."]}